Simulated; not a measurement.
{"formula": "C10H8N2OS2", "space_group": "P-1", "property": "spin–orbit splittings at the band edges", "method": {"name": "r²SCAN with spin–orbit coupling", "program": "dft", "known_error": "In our tests on 11 semiconductors with no atom heavier than tellurium, r²SCAN's split-off energies were typically 5% under the measured ones (in Carrier and Wei, arXiv:cond-mat/0403409), while its gaps are usually too narrow, and its spin splittings have had only one test against measurement (Sakano et al., arXiv:1205.3005)."}, "notes": ["The bands, and so the gap, were made self-consistent with spin–orbit coupling, with no atom moved.", "The crystal has an inversion, which with time reversal keeps every level twofold, so no band's spins are split.", "Coordinates of k are in the reciprocal axes of the conventional cell.", "The remaining notes are on the crystal's structure and ground state.", "In a crystal of molecules, the gap in r²SCAN+rVV10 was typically 35 to 45% narrower than by G₀W₀ in our tests."], "structure": {"cell": {"a": 7.273, "b": 7.203, "c": 9.667, "alpha": 107.87, "beta": 90.39, "gamma": 88.97}, "sites": [["C", "2i", 0.0016, 0.2147, 0.3976], ["C", "2i", 0.0089, 0.277, 0.5572], ["C", "2i", 0.128, 0.1695, 0.1536], ["C", "2i", 0.1403, 0.7512, 0.3592], ["C", "2i", 0.156, 0.2391, 0.3045], ["C", "2i", 0.2664, 0.1782, 0.058], ["C", "2i", 0.3257, 0.3203, 0.3572], ["C", "2i", 0.4352, 0.2583, 0.1122], ["C", "2i", 0.4621, 0.833, 0.2546], ["C", "2i", 0.4641, 0.3291, 0.2613], ["H", "2i", -0.0049, 0.1099, 0.1144], ["H", "2i", 0.2434, 0.1227, 0.9416], ["H", "2i", 0.35, 0.3742, 0.4728], ["H", "2i", 0.3815, 0.9101, 0.1933], ["H", "2i", 0.4071, 0.0946, 0.7144], ["H", "2i", 0.404, 0.6106, 0.6972], ["H", "2i", 0.4869, 0.6807, 0.1918], ["H", "2i", 0.4548, 0.7347, 0.9609], ["O", "2i", 0.1408, 0.8648, 0.6594], ["N", "2i", 0.1352, 0.4013, 0.7771], ["N", "2i", 0.1542, 0.3618, 0.6401], ["S", "2i", 0.0775, 0.6678, 0.182], ["S", "2i", 0.3477, 0.8489, 0.4225]], "relaxed_in": "r²SCAN+rVV10", "starting_structure": "a measured one from the Crystallography Open Database"}, "values": {"r²SCAN_gap_without_the_coupling_eV": 2.65, "r²SCAN_gap_with_the_coupling_eV": 2.65, "valence_top_at": "near k = (0.42, −0.5, 0.13)", "conduction_bottom_at": "near k = (0.17, 0.17, −0.17)", "valence_spin_splitting_meV": 0, "valence_spin_splitting_coefficient_α_eV_Å": 0, "conduction_spin_splitting_meV": 0, "conduction_spin_splitting_coefficient_α_eV_Å": 0}, "ground_state": {"method": "r²SCAN+rVV10", "program": "dft", "energy_above_hull_meV_per_atom": 285, "magnetic_order": "none"}, "notes_on_the_results": {"notes": ["Without the coupling, neither edge is a threefold level that lies clear of the other bands, so no split-off energy is given.", "The remaining notes are on the crystal's structure and ground state.", "Its volume ends 7% smaller than in the measured structure from which it began. The calculation leaves out thermal and zero-point expansion."]}, "run_times": {"this_property": ["r²SCAN single point, 2 runs (46 atoms): 9 s (24 k-points) and 12 s (90 k-points) on 16 vCPUs (AMD EPYC).", "r²SCAN single point with band energies, 3 runs (46 atoms, 24 k-points): from 12 s (bands at 15 k-points) to 18 s (bands at 108 k-points) on 16 vCPUs (AMD EPYC), summing to 44 s.", "r²SCAN+SOC single point with band energies (46 atoms, 24 k-points, with a search for the band edges over many further k-points): 35 s on 16 vCPUs (AMD EPYC).", "Together these used 27 vCPU-minutes."]}}